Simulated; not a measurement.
{"formula": "MnO2", "space_group": "P4_2/mnm", "property": "electric field gradients and quadrupole couplings", "method": {"name": "r²SCAN+U (U = 1.7 eV on Mn)", "program": "dft", "known_error": "In our tests on 74 crystals, none a known magnet or with a U, 83 quadrupole couplings lay typically 10% from the measured ones, but small ones can be far off, and in four salts with nearly degenerate d orbitals Fe's Mössbauer splittings were mostly 1.6 to 3 times too large."}, "notes": ["The gradients are for atoms at rest. Vzz is the tensor's principal value of largest size. A coupling is the size of eQVzz/h, for the isotope's tabulated quadrupole moment Q (Stone, IAEA, INDC(NDS)-0833, 2021).", "The gradients are those of the magnetic state, whose order, uneven filling of the orbitals or slight distortion can give a site a gradient or an asymmetry that the structure's symmetry forbids. Where it makes a site's atoms differ, the largest is given. An NQR line leaves out the hyperfine field of that order, which would split it.", "The remaining notes are on the crystal's structure and ground state.", "In our tests on oxides, the gap in r²SCAN with a U missed measured ones by 0.5 eV on average, and was about as often too wide as too narrow.", "r²SCAN+U can choose the wrong magnetic order, or give one to a crystal that really has none."], "values": {"sites": {"Mn": {"Vzz_1e21_V_per_m2": 1.13, "asymmetry": 0.65, "Vzz_axis": "at right angles to c", "isotope": "55Mn", "quadrupole_coupling_size_MHz": 9.04, "highest_NQR_line_MHz": 2.54}, "O": {"Vzz_1e21_V_per_m2": -11.4, "asymmetry": 0.3, "isotope": "17O", "quadrupole_coupling_size_MHz": 7.08, "highest_NQR_line_MHz": 2.09}}}, "structure": {"cell": {"a": 4.387, "c": 2.879}, "sites": [["Mn", "2a", 0, 0, 0], ["O", "4f", 0.3052, 0.3052, 0]], "relaxed_in": "r²SCAN+U (U = 1.7 eV on Mn)", "starting_structure": "a calculated one from the Materials Project"}, "ground_state": {"method": "r²SCAN+U", "program": "dft", "energy_above_hull_meV_per_atom": 0, "magnetic_order": "antiferromagnetic"}, "notes_on_the_results": {"notes": ["By Löwdin's projections, Mn's d orbitals hold 4.94 electrons, and dxy + dx²−y² − (dxz + dyz)/2 − dz² is −0.01, with z along the axis of Vzz. These counts move charge from anions to cations, so they compare only between sites with like neighbours, and to about 0.03 electron. A positive imbalance makes Vzz more positive, but uneven p orbitals, which aren't counted, often outweigh it.", "The remaining notes are on the crystal's structure and ground state.", "The crystal's relaxation began in space group Pnnm with 6 atoms in the primitive cell, and ended within 0.03 Å of the higher symmetry of space group P4_2/mnm."]}, "run_times": {"this_property": ["r²SCAN+U single point with electric field gradients (6 atoms, 896 k-points, spin-polarised): 46 s on 4 vCPUs (AMD EPYC).", "r²SCAN+U single point (6 atoms, 896 k-points, spin-polarised): 53 s on 4 vCPUs (AMD EPYC).", "Together these used 6.6 vCPU-minutes."]}}